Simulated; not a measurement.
{"formula": "Cs2Tl2Se3", "space_group": "C2/m", "property": "spin–orbit splittings at the band edges", "method": {"name": "r²SCAN with spin–orbit coupling", "program": "dft", "known_error": "In our tests on 11 semiconductors with no atom heavier than tellurium, r²SCAN's split-off energies were typically 5% under the measured ones (in Carrier and Wei, arXiv:cond-mat/0403409), while its gaps are usually too narrow, and its spin splittings have had only one test against measurement (Sakano et al., arXiv:1205.3005)."}, "notes": ["The bands, and so the gap, were made self-consistent with spin–orbit coupling, with no atom moved.", "The crystal has an inversion, which with time reversal keeps every level twofold, so no band's spins are split.", "Coordinates of k are in the reciprocal axes of the conventional cell."], "caution": "Some of these results are doubtful; see the notes after them.", "values": {"r²SCAN_gap_without_the_coupling_eV": 0.43, "r²SCAN_gap_with_the_coupling_eV": 0.41, "valence_top_at": "near k = (0.05, 0.22, 0.46)", "conduction_bottom_at": "near k = (0.3, 0, 0.03)", "valence_spin_splitting_meV": 0, "valence_spin_splitting_coefficient_α_eV_Å": 0, "conduction_spin_splitting_meV": 0, "conduction_spin_splitting_coefficient_α_eV_Å": 0}, "structure": {"cell": {"a": 15.555, "b": 4.451, "c": 9.316, "beta": 123.54}, "sites": [["Cs", "4i", 0.4516, 0, 0.2459], ["Tl", "4i", 0.1941, 0, 0.2968], ["Se", "2a", 0, 0, 0], ["Se", "4i", 0.164, 0, 0.584]], "relaxed_in": "r²SCAN+rVV10", "starting_structure": "a calculated one from the Alexandria database"}, "ground_state": {"method": "r²SCAN+rVV10", "program": "dft", "energy_above_hull_meV_per_atom": 52, "magnetic_order": "none"}, "notes_on_the_results": {"notes": ["In so narrow a gap the coupling may have inverted the bands, which this calculation doesn't check.", "Without the coupling, neither edge is a threefold level that lies clear of the other bands, so no split-off energy is given.", "The remaining notes are on the crystal's structure and ground state.", "The crystal's relaxation moved far from the starting structure.", "In r²SCAN+rVV10, a gap as narrow as this crystal's is often half the real one, or less."]}, "run_times": {"this_property": ["r²SCAN single point, 2 runs (7 atoms): 15 s (40 k-points) and 16 s (144 k-points) on 4 vCPUs.", "r²SCAN single point with band energies (7 atoms, 96 k-points, bands at 148 k-points): 11 s on 16 vCPUs (Intel Xeon).", "r²SCAN single point with band energies, 2 runs (7 atoms, 96 k-points): 11 s (bands at 50 k-points) and 16 s (bands at 25 k-points) on 4 vCPUs.", "r²SCAN+SOC single point with band energies (7 atoms, 60 k-points, with a search for the band edges over many further k-points): 17 s on 16 vCPUs (Intel Xeon).", "Together these used 11 vCPU-minutes."]}}